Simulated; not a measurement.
{"formula": "Cu5In", "space_group": "Cmmm", "property": "optical response and colour of a metal", "method": {"name": "r²SCAN", "program": "dft", "known_error": "In our tests on 21 metals, its reflectance near 633 nm missed the measured one by 4 percentage points in the median, but by 19 to 28 in copper, TiN and AuAl₂, and in an earlier test by 38 in VN."}, "notes": ["The spectrum is that of independent particles, without local fields or spin–orbit coupling. The free electrons' damping isn't calculated, but taken as 0.1 eV. The transitions between bands are smeared by 0.1 eV, and their lifetimes, which would smooth peaks and dips, are left out.", "A reflectance is a flat surface's at normal incidence, and the colour is that of its mirror reflection in daylight. They and ε are means over polarisations. The film is free-standing and has that mean ε, and the sunlight is AM1.5G. The sphere is far smaller than the wavelength, and a value for a range is a mean over photon energy. The dip is the lowest clear local minimum from 390 to 750 nm, and its place is only rough.", "r²SCAN puts the filled d bands of Cu too high, so any transitions from them begin too low, in a true metal by some tenths of an eV.", "The lowest plasmon is taken as the first energy at which ε₁ rises through zero with an ε₂ under 2, or under 5 if that zero is sharp. The strongest peak of energy loss can lie far higher. Over 8 eV ε₁ often grazes zero, so the plasmon can be many eV wide, and another zero could have counted. Its energy hasn't been tested against measurement."], "caution": "The crystal's structure or ground state is in some doubt; see the notes after the results.", "structure": {"cell": {"a": 3.812, "b": 10.857, "c": 3.78}, "sites": [["Cu", "2a", 0, 0, 0], ["Cu", "4i", 0, 0.3248, 0], ["Cu", "4j", 0, 0.1737, 0.5], ["In", "2c", 0.5, 0, 0.5]], "relaxed_in": "r²SCAN", "starting_structure": "a calculated one from the Alexandria database"}, "values": {"unscreened_plasma_energy_of_free_electrons_eV": 8.84, "polarisation_of_plasmon_and_onset": "none, as they are those of the mean ε", "lowest_plasmon_eV": 11.14, "interband_onset_eV": null, "reflectance_percent": {"450 nm": 47, "550 nm": 60, "633 nm": 88, "650 nm": 91}, "permittivity_at_633_nm": {"ε1": -12, "ε2": 3.0}, "dip_in_reflectance": {"wavelength_nm": 460, "reflectance_percent": 47}, "interband_ε2": {"0.5 eV": 40, "0.75 eV": 12, "1 eV": 4.9, "1.25 eV": 2.6, "1.5 eV": 1.6, "2 eV": 2.3, "3 eV": 10, "5 eV": 6.3}, "plasmonic_quality_−ε1/ε2_at_633_nm": 4.0, "colour_CIELAB": {"L*": 84, "a*": 13, "b*": 16, "C*": 21}, "sunlight_absorbed_by_an_opaque_piece_percent": 19, "daylight_through_a_10_nm_film_percent": 52, "width_of_hyperbolic_range_eV": 0.0, "absorption_of_a_small_sphere_in_water_um2_per_um3": {"400 to 700 nm": 27, "700 to 1350 nm": 0.68}, "mean_interband_ε2_from_800_to_2500_nm": 9.1}, "ground_state": {"method": "r²SCAN", "program": "dft", "energy_above_hull_meV_per_atom": 41, "magnetic_order": "none"}, "notes_on_the_results": {"notes": ["The free electrons' plasma energy is 8.84 eV (8.8 along a, 8.8 along b and 8.9 along c). With the transitions between bands, the lowest plasmon lies at 11.14 eV, where the mean ε₁ rises through zero and ε₂, with the free electrons' part, is 1.6.", "Up to 8 eV, the mean ε₂ of the transitions between bands has a local peak of 10 at 3.0 eV. It is already over 1 at 0.3 eV, the lowest energy that is looked at, so no onset is given. A clear window, in which it stays under 1 just above the plasmon, is looked for only where the plasmon lies under 5 eV.", "Between 0.5 and 5 eV, a small sphere of it in water absorbs with its most prominent peak at 2.29 eV, where its cross-section for each volume is 38 μm² per μm³ and ε is −4.8 + 5.8i for the polarisation that absorbs most. By 5 eV that cross-section has risen further, to 80. The sphere's plasmon needs ε₁ near −3.5 and a small ε₂.", "The remaining notes are on the crystal's structure and ground state.", "Another structure of this formula, one from Alexandria in space group P-62m, lies 7 meV per atom below the crystal."]}, "run_times": {"this_property": ["r²SCAN single point with independent-particle optics (6 atoms, 768 k-points, 82 bands, k·p interpolation between the k-points): 1.7 min on 4 vCPUs (Intel Xeon)."]}}